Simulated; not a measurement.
{"formula": "Hf3Sn", "space_group": "Pm-3m", "property": "Mössbauer parameters", "of": {"nucleus": "119Sn"}, "method": {"name": "r²SCAN", "program": "dft", "known_error": "In our tests its isomer shifts missed 27 measured ones by 0.12 mm/s on average, and its splittings were typically a quarter off, and too large for tin(II)."}, "notes": ["The parameters are for atoms at rest. Velocities are for the γ ray of 23.87 keV.", "The isomer shift is against CaSnO₃ or SnO₂, from the density at the nucleus by a straight line that is fitted to the measured shifts of 27 sites. How well it ranks similar crystals hasn't been tested.", "The values leave out spin–orbit coupling."], "structure": {"cell": {"a": 4.416}, "sites": [["Hf", "3c", 0, 0.5, 0.5], ["Sn", "1a", 0, 0, 0]], "relaxed_in": "r²SCAN", "starting_structure": "a calculated one from the Materials Project"}, "values": {"sites": {"Sn": {"isomer_shift_mm_per_s": 1.37, "quadrupole_splitting_mm_per_s": 0}}}, "ground_state": {"method": "r²SCAN", "program": "dft", "energy_above_hull_meV_per_atom": 23, "magnetic_order": "none"}, "notes_on_the_results": {"notes": ["By Löwdin's projections, Sn's valence shell holds 1.22 s and 3.17 p electrons. These counts move charge from anions to cations, so they compare only between sites with like neighbours, and to about 0.03 electron. In a few test crystals an s electron was worth about +3.6 mm/s of shift, and a p electron −0.4.", "The remaining notes are on the crystal's structure and ground state.", "Another structure of this formula, one from the Materials Project in space group I4/mmm, lies 8 meV per atom below the crystal."]}, "run_times": {"this_property": ["r²SCAN single point with electric field gradients, 2 runs (4 atoms): 17 s (4,394 k-points) and 31 s (11,664 k-points) on 4 vCPUs (AMD EPYC).", "r²SCAN single point (4 atoms, 2,916 k-points): 16 s on 4 vCPUs (AMD EPYC).", "Together these used 4.3 vCPU-minutes."]}}